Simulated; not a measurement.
{"film": "amorphous In–Ga–Zn oxide (In:Ga:Zn = 5:1:3)", "defect": "an oxygen vacancy", "method": "Plane-wave PAW DFT in VASP 6.6.1, with the potentials In_d, Ga_d_GW, Zn, O and H, at 450 eV, in a periodic amorphous cell of about 72 metal atoms, made self-consistent at the one k-point (¼, ¼, ¼). Each run begins with a rough one in PBEsol, which in a charged cell gives a BRMIX warning, as it starts from neutral atoms. Every run is a single point at a structure that r²SCAN relaxed in our DFT code, in a cell that a learned potential had quenched. A defect's structure is a minimum from a search about one site. It needn't be the lowest there, nor its charge the stable one. The cell has one defect for about 100 O, and a uniform background cancels any charge. Its O are matched to the perfect film's by the least movement, which also names any vacant site, and a distance from the defect is from the nearest of that site and its H. r²SCAN and LAK are meta-GGAs, and HSE06 is a screened hybrid. A quadrupole coupling, as NMR sees it, is C_Q = eQV_zz/h, where V_zz is the largest principal value in size of the electric field gradient at the nucleus, with the atoms at rest and no spin. η is that tensor's asymmetry, from 0 to 1, and near 1 the sign of C_Q means little. Q is 2.85783 for ²H, −25.58 for ¹⁷O, 772 for ¹¹⁵In, 107 for ⁷¹Ga and 122 for ⁶⁷Zn, in mb (Pyykkö, Mol. Phys. 116, 1328, 2018), the last good to 8%. The cores are frozen, so their polarisation is left out. The atoms described are any H, any hydroxyl's O, the nearest metal to any H on metal and, where electrons are trapped, the nearby metal or pair of metals whose spheres gain most s electrons in r²SCAN. Beside an H, those must also match the metals that hold the electrons in our DFT code. If that leaves no O or no metal, the most changed one is added, which is that within 4 Å whose 1s level the defect moves most, up or down. In, Ga and Zn count as bonded to O within 2.65, 2.35 and 2.5 Å, and to H within 2.45, 2.2 and 2.25, and H to O within 1.3.", "film's_making": "The film is modelled by 6 cubic, periodic and stoichiometric cells of 168 atoms, with no surface and no hydrogen of their own. A learned potential cooled each from a melt, at 10 K/ps from 1,900 to 700 K, at no pressure. 2 more of this film's cells were dropped for beginning to crystallise. r²SCAN relaxed the cells to zero pressure, though a cube keeps a shear stress of about 1 GPa, and aged them: it put a vacancy (neutral, and +2) or a proton at each O, or a hydride beside each metal atom, relaxed, undid that and relaxed again, and kept any form that was over 0.04 eV lower with no O–O or metal–metal bond. A wider search can still find lower ones. A sputtered or ALD film isn't made so, and its structure may differ.", "known_errors": "Against PySCF's r²SCAN with all electrons in 11 small molecules, the gradients at In, Ga and Zn were on average 10 to 12% too small with the usual potentials, and 2 to 4% with semicore ones, which free the next s and p shells. With either they were about 4% too small at O, and 3% too large at H. In four cells of amorphous InGaZnO₄, semicore potentials raised In's by 10%, Ga's by 9% and Zn's by 4%. No value here is corrected for that. In five defects' cells with the usual potentials, a cutoff of 600 eV or four k-points moved an element's in r²SCAN by under 1% on average. No larger cell was tried, and no second code has repeated a film.", "lab_check": "Against seven measured couplings of Zn, Ga and O in crystalline oxides and hydroxides, r²SCAN's median miss was 20%, which misses our bar of 15%, LAK's 20% and HSE06's 18%. r²SCAN's were 20 to 26% too small at three Ga, 43% at the one Zn, and up to 17% too large at three O. With semicore potentials, which we tried afterwards, its median miss was 18%. We found none at In or H, or in a film.", "series": "Quadrupole couplings: oxygen vacancies in amorphous In–Ga–Zn oxide (In:Ga:Zn = 5:1:3)", "cell": {"name": "cell 4, site 101", "atoms_with_no_defect": "In40 Ga8 Zn24 O96", "side_Å": 13.02, "film's_density_g/cm³": 6.31}, "charge": "+2", "metals_about_the_vacant_site_in_the_perfect_film": "In2Zn", "atoms_within_4_Å_of_the_defect_or_described_below,_by_their_numbers_in_this_cell,_xyz_in_Å": "the vacant site: 0.00 0.00 0.00; Zn 62: -0.21 -1.53 1.34; O 113: 0.63 1.56 -1.56; O 85: -0.98 -2.08 -0.39; In 21: -1.23 1.91 -0.73; In 26: 2.05 0.03 -1.38; O 93: 0.95 -0.22 2.31; O 141: -2.72 0.62 0.12; O 120: 2.42 -1.51 0.02; O 163: 2.92 1.34 0.03; O 116: -1.59 -1.05 2.72; O 94: 1.33 -1.13 -2.92; In 29: -2.91 -1.49 -1.03; In 8: -0.55 0.84 3.35; In 38: 3.05 -0.04 1.80; O 81: -1.22 3.42 0.70; Zn 59: -3.19 -0.46 1.89; O 146: -1.82 1.77 -2.76; O 145: 0.29 -3.43 1.68; Zn 60: 0.10 1.79 -3.46; Ga 45: -0.14 -2.14 -3.28; O 151: -1.87 -1.66 -3.03", "nuclei": [{"nucleus": "¹⁷O of atom 93", "is": "the most changed O within 4 Å", "neighbours_(and_how_many_O_each_metal_has)": "Zn at 2.01 Å (4 O), In at 2.11 Å (5 O), In at 2.17 Å (7 O), In at 2.30 Å (6 O)", "from_the_defect_Å": 2.51, "in_the_perfect_film": "In at 2.10 Å (5 O), In at 2.12 Å (6 O), Zn at 2.13 Å (5 O), In at 2.14 Å (6 O)", "moved_from_there_Å": 0.29, "in_the_perfect_film_in_r²SCAN": {"C_Q_MHz": -2.95, "η": 0.56}, "C_Q_MHz": {"r²SCAN": 2.19, "LAK": 2.01, "HSE06": 2.32}, "η": {"r²SCAN": 0.91, "LAK": 0.87, "HSE06": 0.99}}, {"nucleus": "¹¹⁵In of atom 21", "is": "the most changed metal within 4 Å", "neighbours": "O at 2.07, 2.08, 2.12 and 2.15 Å; nearest metal Zn at 3.04 Å", "from_the_defect_Å": 2.39, "in_the_perfect_film": "O at 2.02, 2.11, 2.15, 2.26 and 2.28 Å; nearest metal Zn at 3.12 Å", "moved_from_there_Å": 0.37, "in_the_perfect_film_in_r²SCAN": {"C_Q_MHz": -165, "η": 0.82}, "C_Q_MHz": {"r²SCAN": 325, "LAK": 320, "HSE06": 343}, "η": {"r²SCAN": 0.57, "LAK": 0.57, "HSE06": 0.57}}], "other_atoms_within_4_Å": {"columns": "the atom (and its neighbours), its distance from the defect in Å, C_Q in MHz in the perfect film in r²SCAN, the same here in r²SCAN, LAK and HSE06, and η here in r²SCAN", "rows": ["Zn 62 (4 O, was 5 O) 2.05 -26.0 -18.8 -19.0 -19.8 0.44", "O 113 (In2Zn, was In3Zn) 2.29 2.32 -3.92 -3.70 -4.17 0.87", "O 85 (In2Zn, was In2GaZn) 2.33 3.82 4.36 4.13 4.56 0.17", "In 26 (5 O, was 6 O) 2.47 151 302 298 316 0.28", "O 141 (In2GaZn) 2.79 2.63 3.76 3.56 3.93 0.55", "O 120 (In4) 2.85 2.44 -2.76 -2.55 -2.95 0.76", "O 163 (In4) 3.21 2.60 -2.67 -2.53 -2.85 0.40", "O 116 (In2Zn2) 3.32 -2.37 -2.33 -2.22 -2.49 0.62", "O 94 (In2Ga) 3.40 5.49 5.20 4.86 5.42 0.61", "In 29 (6 O) 3.43 -125 188 186 197 0.07", "In 8 (5 O) 3.50 -304 -299 -297 -319 0.31", "In 38 (7 O, was 6 O) 3.54 -85 145 144 152 0.61", "O 81 (In2Zn2) 3.69 -3.16 -3.89 -3.62 -4.09 0.34", "Zn 59 (4 O) 3.74 17.5 20.4 20.7 20.8 0.92", "O 146 (In2Zn2) 3.75 -1.80 -2.15 -2.06 -2.25 0.81", "O 145 (In3Zn) 3.83 -1.67 -1.63 -1.54 -1.68 0.66", "Zn 60 (4 O) 3.89 17.8 18.2 18.6 18.5 0.60", "Ga 45 (4 O) 3.92 -16.2 18.6 18.7 19.3 0.78", "O 151 (InGaZn2) 3.92 2.61 3.00 2.89 -3.08 0.94"]}, "run_times": ["r²SCAN ground state, with core levels and field gradients, in VASP, 2 runs (167 to 168 atoms): 618 to 646 s each on 16 vCPUs (AMD EPYC).", "LAK ground state, with core levels and field gradients, in VASP (167 atoms): 759 s on 16 vCPUs (AMD EPYC).", "HSE06 ground state, with core levels and field gradients, in VASP (167 atoms): 3,188 s on 16 vCPUs (AMD EPYC)."]}